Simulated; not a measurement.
{"material": "amorphous Al₅₀Si₅₀ oxide", "nominal_atomic_percent": {"Al": 18.18, "O": 63.64, "Si": 18.18}, "how_its_cells_were_made": "The learned potential PET-MAD-S 1.6 cooled 6 melts of about 99 atoms (starting temperature 3800 to 4400 K) at 84 to 96 K/ps, with its pressure corrected to DFT's, to 45% of their starting temperature, and then to 300 K in a few ps. VASP, in r²SCAN+rVV10 without spin, then relaxed each glass's atoms and volume at 0 K. Springs kept the hot anions from pairing. So fast a quench leaves more disorder than a real glass has, and the composition may really crystallise or unmix.", "cells": 6, "density": {"method": "The volume that VASP's r²SCAN+rVV10 gave after the learned potential's quench.", "known_error": "It was 4% from the measured density (root mean square) in 45 oxide glasses and dense films.", "g_per_cm3": 2.56}, "thermal_conductivity": {"method": "Calculated by the harmonic theory of Allen and Feldman, in r²SCAN+rVV10 without spin, by our plane-wave PAW DFT code. That relaxed each cell's atoms again at its volume, to 0.003 eV/Å, and found its force constants by perturbation theory, at 500 eV and Γ. They were interpolated to 4×4×4 wavevectors, with the long-ranged forces of the Born charges. A mode's diffusivity sums its couplings to the others by the heat flux, and we gave that sum's delta function a Gaussian's standard deviation of 1.5 meV, which is four spacings of the lower half of the modes. The modes have Bose–Einstein statistics, and the structure is frozen at every temperature. Anharmonicity, the long free paths of sound waves, any electrons' heat and a film's interfaces are left out.", "known_error": "It usually reads low, and it failed its check on films. For about 55 bulk oxide glasses at room temperature, it gave a median 0.8 of the measured value, and 0.65 to 1.1 for eight in ten. About a quarter of those were measured as diffusivities, which we multiplied by our own heat capacities. For 19 oxide and nitride films the median was 0.8 too, but that range was 0.5 to 1.6, and it predicted the changes between one laboratory's films no better than assuming none. In–Zn and In–Ga–Zn oxides read 0.45 to 0.75, and no oxide of Hf or Zr could be checked. Other temperatures are nearly unchecked, and the cold values can be much lower still, as Si₃N₄'s was at 100 K.", "numerical_tests": "In tests on three to fourteen oxide cells each, other k-points, a higher cutoff or HSE06 moved the value at 300 K by under 2%. Twice the atoms moved Al₂O₃'s by 2%, and SiO₂'s by −1 ± 8%. VASP's force constants, with our own sum, agreed within 3% in two cells.", "at_300_k_w_per_m_k": 1.02, "its_standard_error_over_the_cells": 0.02, "by_cell_at_300_k_w_per_m_k": {"1": 0.992, "2": 1.08, "3": 0.974, "4": 1.1, "5": 0.962, "6": 0.986}, "thermal_diffusivity_at_300_k_mm2_per_s": 0.52, "by_temperature_w_per_m_k": {"100 K": 0.463, "150 K": 0.673, "200 K": 0.824, "250 K": 0.934, "300 K": 1.02, "400 K": 1.12, "500 K": 1.19, "600 K": 1.23}}, "minimum_thermal_conductivity": {"method": "Cahill and Pohl's formula, for comparison, with the speeds of sound from Voigt's averages of VASP's r²SCAN+rVV10 elastic constants. For those a learned potential proposed how the ions follow a strain.", "known_error": "For about 75 oxides and nitrides, the value at 300 K was a median 1.0 times the measured one, and 0.7 to 1.6 for eight in ten. Such cells' Young's moduli average about a fifth under the measured ones, so the speeds are probably a tenth low.", "longitudinal_and_transverse_speeds_km_per_s": [6.4, 3.67], "at_300_k_w_per_m_k": 1.2, "at_high_temperature_w_per_m_k": 1.4}, "thermodynamics": {"method": "Our harmonic sums over the same r²SCAN+rVV10 modes of our DFT code, at constant volume.", "known_error": "They weren't checked against measurements. They leave out anharmonicity, expansion, the glass transition and the configurational entropy.", "heat_capacity_j_per_g_k": {"100 K": 0.254, "150 K": 0.415, "200 K": 0.552, "250 K": 0.667, "300 K": 0.761, "400 K": 0.9, "500 K": 0.991, "600 K": 1.05}, "vibrational_entropy_at_300_k_j_per_k_and_mole_of_atoms": 14.0, "zero_point_energy_mev_per_atom": 98.2}, "vibrations": {"method": "Our sums over the same harmonic r²SCAN+rVV10 modes and Allen–Feldman diffusivities of our DFT code, with the cells pooled. A participation ratio is 1 where all atoms share a mode's energy equally.", "known_error": "They weren't checked against measurements. In four cells of various glasses, VASP's wavenumbers agreed within about 5 cm⁻¹ (root mean square). So small a cell describes the lowest band poorly, and overstates a localised mode's participation ratio.", "columns": ["per cent of the modes", "their mean diffusivity in mm²/s", "per cent of the conductivity at 300 K", "their mean participation ratio at Γ", "per cent of the infrared intensity at Γ, by the Born charges of every cell"], "by_wavenumber_per_cm": {"0 to 100": [4.6, 0.969, 13.7, 0.45, 0.2], "100 to 200": [11.7, 0.742, 25.8, 0.48, 1.1], "200 to 300": [13.3, 0.601, 22.1, 0.48, 2.6], "300 to 400": [13.8, 0.482, 16.5, 0.49, 6.7], "400 to 500": [10.9, 0.386, 9.1, 0.46, 8.8], "500 to 600": [8.3, 0.32, 4.8, 0.37, 7.7], "600 to 700": [7.6, 0.309, 3.5, 0.31, 8.9], "700 to 800": [8.0, 0.238, 2.2, 0.27, 10.5], "800 to 900": [5.6, 0.165, 0.9, 0.17, 11.6], "900 to 1000": [3.6, 0.101, 0.3, 0.09, 8.2], "1000 to 1100": [6.3, 0.163, 0.5, 0.14, 19.5], "1100 to 1200": [5.4, 0.247, 0.5, 0.14, 11.6], "1200 to 1300": [1.0, 0.3, 0.1, 0.07, 2.5]}}, "dielectric_response": {"method": "Perturbation theory in r²SCAN+rVV10 by our DFT code, on a shifted 2×2×2 mesh, with the ions' part from the harmonic modes at Γ. One soft mode can dominate that part in a cell, so these are medians over every cell.", "known_error": "These weren't themselves checked against measurements. In 356 oxide cells both constants were a median 2% above those of a method in VASP, whose static constant erred by about 25% against measured oxides. That one was 1.6 to 1.8 times too high for five of nine films with much La or Zr, and only 0.4 to 0.6 of the four highest measured constants, those of Nb₂O₅, SrTa₂O₆, LaLuO₃ and a bismuth borate.", "electronic_dielectric_constant": 2.41, "static_dielectric_constant": 5.67, "mean_born_charges_e": {"Al": 2.72, "O": -1.68, "Si": 3.17}}, "run_times": ["r²SCAN+rVV10 relaxation, perturbation theory with a field and Allen–Feldman sums in our DFT code, 6 runs (99 atoms): 267 to 480 s each on 16 vCPUs (AMD EPYC)."]}